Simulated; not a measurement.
{"formula": "Y6Ag2Al", "space_group": "Immm", "property": "magnetic ground state among collinear orders", "method": {"name": "r²SCAN", "program": "dft", "known_error": "On metals with no moment on V to Ni or in an f shell in our tests, it told rightly whether a magnet has a net moment or is an antiferromagnet in 4 of 7, gave moments to 7 of 18 that have no magnetic order, and made weak magnets' moments several times too large. Its competing phases and elements may have used any of our builds. Put on one zero, their energies agreed within 0.13 meV per atom in nine of ten, but about one magnetic run in fifty ended in another state."}, "notes": ["The moments are spins alone, and a site's is that within a sphere whose radius is about 0.4 of its atom's shortest bond.", "A label such as Y3 counts that element's sites, in the structure's order."], "caution": "Some of these results are doubtful; see the notes after them.", "values": {"magnetic_order": "ferromagnetic", "kind_of_order_is_decided_in_this_method": false, "net_moment_μB_per_formula_unit": 0.38, "magnetisation_T": 0.018, "site_moments_μB": {"Y3": 0.05}, "spin_polarisation_at_fermi_level_percent": -2, "list_of_orders": [{"order": "parallel spins", "energy_meV_per_magnetic_atom": -1.5}, {"order": "no moments", "energy_meV_per_magnetic_atom": 0}]}, "structure": {"cell": {"a": 9.863, "b": 9.897, "c": 10.178}, "sites": [["Y", "8l", 0, 0.2176, 0.1738], ["Y", "8m", 0.3036, 0, 0.2417], ["Y", "8n", 0.3207, 0.2711, 0], ["Ag", "4e", 0.1466, 0, 0], ["Ag", "4i", 0, 0, 0.3675], ["Al", "2b", 0, 0.5, 0.5], ["Al", "2d", 0.5, 0, 0.5]], "relaxed_in": "r²SCAN", "starting_structure": "a calculated one from the Alexandria database"}, "ground_state": {"method": "r²SCAN", "program": "dft", "energy_above_hull_meV_per_atom": 41}, "notes_on_the_results": {"notes": ["By their coarse meshes of k-points, the list's energies can be several meV off.", "The polarisation is averaged over about 0.1 eV, and is negative since it favours the minority spin.", "The magnetic order is undecided, since the lowest states are too close to rank with confidence. One of them has no moments, and the values are for another. DFT often gives a metal weak moments that the real one lacks, so this one's may not be real.", "This is the lowest state found from eight collinear starts. The list's distances and energies, per magnetic atom, are from rougher runs with fewer k-points, on the structure relaxed from parallel spins. With the full k-points, and relaxed only where that promised a gain, the best other state lies 0.7 meV per magnetic atom higher. Most of the moment lies outside the spheres of the atoms that count as magnetic, so these energies aren't couplings between those atoms' spins. The atoms that count as magnetic here are 1/3 of the Y."]}}